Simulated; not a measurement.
{"formula": "Sr2CaPd4Sb3", "space_group": "P-4m2", "property": "electric field gradients and quadrupole couplings", "method": {"name": "r²SCAN", "program": "our DFT code", "known_error": "In our tests on 74 crystals, 83 quadrupole couplings of various elements lay typically 10% from the measured ones, and within 25% four times in five, though small ones can be far off."}, "notes": ["The gradients are for atoms at rest. Vzz is the tensor's principal value of largest size. A coupling is the size of eQVzz/h, for the isotope's tabulated quadrupole moment Q (Stone, IAEA, INDC(NDS)-0833, 2021). A site's number counts its element's sites in the structure's order.", "Spin–orbit coupling is left out, which can move the gradients at and beside Sb. In our tests it moved some heavy elements' by next to nothing, and Bi's in Bi₂Se₃ by over half."], "caution": "Some of these results are doubtful; see the notes after them.", "values": {"sites": {"Sr": {"Vzz_1e21_V_per_m2": 2.34, "asymmetry": 0.13, "isotope": "87Sr", "quadrupole_coupling_size_MHz": 17.3, "highest_NQR_line_MHz": 2.88}, "Ca": {"Vzz_1e21_V_per_m2": 3.52, "asymmetry": 0.0, "isotope": "43Ca", "quadrupole_coupling_size_MHz": 3.47, "highest_NQR_line_MHz": 0.744}, "Pd1": {"Vzz_1e21_V_per_m2": 1.91, "asymmetry": 0.0, "isotope": "105Pd", "quadrupole_coupling_size_MHz": 30.5, "highest_NQR_line_MHz": 9.15}, "Pd2": {"Vzz_1e21_V_per_m2": 1.73, "asymmetry": 0.0, "isotope": "105Pd", "quadrupole_coupling_size_MHz": 27.5, "highest_NQR_line_MHz": 8.26}, "Pd3": {"Vzz_1e21_V_per_m2": 17.0, "asymmetry": 0.22, "isotope": "105Pd", "quadrupole_coupling_size_MHz": 271, "highest_NQR_line_MHz": 80.6}, "Sb1": {"Vzz_1e21_V_per_m2": 12.2, "asymmetry": 0.0, "Vzz_axis": "along c", "isotope": "121Sb", "quadrupole_coupling_size_MHz": 160, "highest_NQR_line_MHz": 48.1}, "Sb2": {"Vzz_1e21_V_per_m2": -2.02, "asymmetry": 0.24, "Vzz_axis": "at right angles to c", "isotope": "121Sb", "quadrupole_coupling_size_MHz": 26.5, "highest_NQR_line_MHz": 7.86}}}, "structure": {"cell": {"a": 4.623, "c": 11.198}, "sites": [["Sr", "2g", 0, 0.5, 0.2736], ["Ca", "1a", 0, 0, 0], ["Pd", "1c", 0.5, 0.5, 0.5], ["Pd", "1d", 0, 0, 0.5], ["Pd", "2g", 0, 0.5, 0.8572], ["Sb", "1b", 0.5, 0.5, 0], ["Sb", "2g", 0, 0.5, 0.6243]], "relaxed_in": "r²SCAN", "starting_structure": "a calculated one from the Alexandria database"}, "ground_state": {"method": "r²SCAN", "program": "our DFT code", "energy_above_hull_meV_per_atom": 47, "magnetic_order": "none"}, "notes_on_the_results": {"notes": ["At Sb2, a coarser mesh of k-points changes the gradient by 9%.", "By Löwdin's projections, Sb1's p orbital along the axis of Vzz holds 1.20 electrons, and the two across it 1.32 each on average; Sb2's p orbital along the axis of Vzz holds 1.23 electrons, and the two across it 1.18 each on average. These counts move charge from anions to cations, so they compare only between sites with like neighbours, and to about 0.03 electron. In our tests an imbalance of under 0.2 electron followed the gradient poorly.", "The gradient at Pd1, Pd2 and Pd3 is what is left of large parts that cancel. In our repeats of gradients over 0.3 × 10²¹ V/m² that passed our other checks, our DFT code's and VASP's sizes differed by over a quarter at 3 of 36 sites of Pd and 12 of 55 of Pt.", "At Sr, Ca, Pd1, Pd2 and Pd3, a coarser mesh of k-points may change the gradient by up to a quarter, or by 0.04 × 10²¹ V/m² where it is small."]}, "run_times": {"this_property": ["Our DFT code, r²SCAN single point with electric field gradients (10 atoms, 1,620 k-points): 31 s on 16 vCPUs (AMD EPYC).", "Our DFT code, r²SCAN single point with electric field gradients (10 atoms, 768 k-points): 56 s on 4 vCPUs (AMD EPYC).", "Our DFT code, r²SCAN single point (10 atoms, 384 k-points): 53 s on 4 vCPUs (AMD EPYC).", "Together these used 16 vCPU-minutes."]}}